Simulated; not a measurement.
{"formula": "AgVO3", "space_group": "R-3", "property": "electric field gradients and quadrupole couplings", "method": {"name": "r²SCAN", "program": "dft", "known_error": "In our tests on 74 crystals, 83 quadrupole couplings of various elements lay typically 10% from the measured ones, and within 25% four times in five, though small ones can be far off."}, "notes": ["The gradients are for atoms at rest. Vzz is the tensor's principal value of largest size. A coupling is the size of eQVzz/h, for the isotope's tabulated quadrupole moment Q (Stone, IAEA, INDC(NDS)-0833, 2021).", "The remaining notes are on the crystal's structure and ground state.", "r²SCAN puts Cu's and Ag's filled d levels too high, so such a compound's gap is typically 0.8 to 1.5 eV too narrow, and can close."], "values": {"sites": {"Ag": {"Vzz_1e21_V_per_m2": -1.7, "asymmetry": 0.0}, "V": {"Vzz_1e21_V_per_m2": 3.64, "asymmetry": 0.0, "Vzz_axis": "along c", "isotope": "51V", "quadrupole_coupling_size_MHz": 4.57, "highest_NQR_line_MHz": 0.98}, "O": {"Vzz_1e21_V_per_m2": 2.5, "asymmetry": 0.73, "isotope": "17O", "quadrupole_coupling_size_MHz": 1.55, "highest_NQR_line_MHz": 0.428}}}, "structure": {"cell": {"a": 5.025, "c": 16.282}, "sites": [["Ag", "6c", 0, 0, 0.1456], ["V", "6c", 0, 0, 0.3526], ["O", "18f", 0.003, 0.3889, 0.9342]], "relaxed_in": "r²SCAN", "starting_structure": "a calculated one from the Open Quantum Materials Database"}, "ground_state": {"method": "r²SCAN", "program": "dft", "energy_above_hull_meV_per_atom": 24, "magnetic_order": "none"}, "notes_on_the_results": {"notes": ["By Löwdin's projections, V's d orbitals hold 3.20 electrons, and dxy + dx²−y² − (dxz + dyz)/2 − dz² is +0.11, with z along the axis of Vzz. These counts move charge from anions to cations, so they compare only between sites with like neighbours, and to about 0.03 electron. A positive imbalance makes Vzz more positive, but uneven p orbitals, which aren't counted, often outweigh it.", "The remaining notes are on the crystal's structure and ground state.", "The crystal lies 24 meV per atom above another structure of this formula, one from the Materials Project in space group Cm."]}, "run_times": {"this_property": ["r²SCAN single point with electric field gradients (10 atoms, 400 k-points): 14 s on 4 vCPUs (Intel Xeon).", "r²SCAN single point (10 atoms, 400 k-points): 15 s on 4 vCPUs (Intel Xeon).", "Together these used 1.9 vCPU-minutes."]}}